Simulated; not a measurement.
{"formula": "Np2O3Cl4", "space_group": "P-1", "property": "electric field gradients and quadrupole couplings", "method": {"name": "r²SCAN+rVV10", "program": "dft", "known_error": "In our tests on 74 crystals, none a known magnet or with a U, 83 quadrupole couplings lay typically 10% from the measured ones, but small ones can be far off, and in four salts with nearly degenerate d orbitals Fe's Mössbauer splittings were mostly 1.6 to 3 times too large."}, "notes": ["The gradients are for atoms at rest. Vzz is the tensor's principal value of largest size. A coupling is the size of eQVzz/h, for the isotope's tabulated quadrupole moment Q (Stone, IAEA, INDC(NDS)-0833, 2021). A site's number counts its element's sites in the structure's order.", "Spin–orbit coupling is left out, which can move the gradients at and beside Np. In our tests it moved some heavy elements' by next to nothing, and Bi's in Bi₂Se₃ by over half.", "The gradients are those of the magnetic state, whose order, uneven filling of the orbitals or slight distortion can give a site a gradient or an asymmetry that the structure's symmetry forbids. Where it makes a site's atoms differ, the largest is given. An NQR line leaves out the hyperfine field of that order, which would split it.", "The remaining notes are on the crystal's structure and ground state.", "A partly filled 5f shell has several states in r²SCAN, and a calculation can end in one that is up to 0.1 eV per atom above the lowest, with another gap and another ranking of the magnetic orders.", "The ground state's moments on neptunium are the spins alone, without the orbital moments that spin–orbit coupling brings. The real moments on neptunium, and their order, may be quite different, or they may vanish.", "r²SCAN puts the filled 5f levels of neptunium too high and the empty ones too low, so the real gap may be much wider than r²SCAN's, as it was by 1.5 to 2 eV in our tests of three dioxides.", "With spin–orbit coupling a gap in r²SCAN+rVV10 is usually too narrow, so it needn't be nearer the real one than the gap without.", "r²SCAN+rVV10 can choose the wrong magnetic order, or give one to a crystal that really has none."], "caution": "Some of these results are doubtful; see the notes after them.", "structure": {"cell": {"a": 4.044, "b": 7.304, "c": 6.826, "alpha": 108.06, "beta": 82.89, "gamma": 95.24}, "sites": [["Np", "2i", 0.0265, 0.1931, 0.8324], ["O", "1a", 0, 0, 0], ["O", "2i", 0.4826, 0.7792, 0.1408], ["Cl", "2i", 0.0502, 0.5503, 0.7818], ["Cl", "2i", 0.2409, 0.1549, 0.4283]], "relaxed_in": "r²SCAN+rVV10", "starting_structure": "a calculated one from the Alexandria database"}, "values": {"sites": {"Np": {"Vzz_1e21_V_per_m2": null}, "O1": {"Vzz_1e21_V_per_m2": -2.71, "asymmetry": 0.9, "isotope": "17O", "quadrupole_coupling_size_MHz": 1.68, "highest_NQR_line_MHz": 0.452}, "O2": {"Vzz_1e21_V_per_m2": 4.29, "asymmetry": 0.25, "isotope": "17O", "quadrupole_coupling_size_MHz": 2.66, "highest_NQR_line_MHz": 0.787}, "Cl1": {"Vzz_1e21_V_per_m2": -6.93, "asymmetry": 0.95, "Vzz_axis": "at 88° to its shortest bond (to Np)", "isotope": "35Cl", "quadrupole_coupling_size_MHz": 13.7, "highest_NQR_line_MHz": 7.81}, "Cl2": {"Vzz_1e21_V_per_m2": 5.87, "asymmetry": 0.88, "Vzz_axis": "at 33° to its shortest bond (to Np)", "isotope": "35Cl", "quadrupole_coupling_size_MHz": 11.6, "highest_NQR_line_MHz": 6.5}}}, "ground_state": {"method": "r²SCAN+rVV10", "program": "dft", "energy_above_hull_meV_per_atom": 61, "magnetic_order": "antiferromagnetic"}, "notes_on_the_results": {"notes": ["In 10²¹ V/m², Vzz comes out as +32.4 (asymmetry 0.37) at Np. That isn't given as a value, since the f shell may be partly filled, and this calculation can't be relied on for which of its orbitals are filled.", "By Löwdin's projections, Cl1's p orbital along the axis of Vzz holds 1.85 electrons, and the two across it 1.71 each on average; Cl2's p orbital along the axis of Vzz holds 1.69 electrons, and the two across it 1.82 each on average. These counts move charge from anions to cations, so they compare only between sites with like neighbours, and to about 0.03 electron. In our tests an imbalance of under 0.2 electron followed the gradient poorly.", "Where the asymmetry is near 1, Vzz's sign and axis say little.", "The remaining notes are on the crystal's structure and ground state.", "The crystal's relaxation moved far from the starting structure.", "The crystal's strongest bonds, judged by their lengths, formed layers before its relaxation, and now form a three-dimensional network."]}, "run_times": {"this_property": ["r²SCAN+rVV10 single point with electric field gradients (18 atoms, 120 k-points, spin-polarised): 88 s on 16 vCPUs (Intel Xeon).", "r²SCAN+rVV10 single point (18 atoms, 120 k-points, spin-polarised): 1.8 min on 16 vCPUs (Intel Xeon).", "Together these used 52 vCPU-minutes."]}}